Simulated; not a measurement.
{"formula": "K4Sm3BiS8", "space_group": "R-3m", "property": "effective masses", "method": {"name": "r²SCAN+rVV10 without spin–orbit coupling or phonons, as the bare bands' conductivity masses, averaged over each edge's carriers at 300 K", "program": "Our DFT code and BoltzTraP2 26.3.1", "known_error": "We have no test with 4f electrons in the core, and in our tests against HSE06 with spin–orbit coupling, r²SCAN's mean masses were 8% off for the electrons of 12 semiconductors and 13% off for the holes of nine, which were mostly too light."}, "notes": ["A carrier's mass is the harmonic mean over directions.", "The distance to the next band is the least at one k-point, among the states within 0.1 eV of the edge.", "Spin–orbit coupling on its heavy atoms can change the masses markedly.", "Real 4f levels, which are left out, can lie within the gap, and then take the place of a band edge.", "Values are capped at 50 mₑ. A heavier mass is only rough, and the interpolation's noise can make it far too light.", "The calculated cell is nearly 4 copies of a smaller one. That folds the bands, so the next band can be the same one, brought from another wavevector.", "The remaining notes are on the crystal's structure and ground state.", "Sm is calculated as trivalent, with its 4f electrons held in the core, so their moment and levels are left out. Its PAW file is pslibrary's, regenerated with an added f projector that was set by agreement with VASP.", "Sm's empty 4f level may really lie below the conduction band, and narrow the gap.", "The gap in r²SCAN+rVV10 is usually too narrow, unless a real 4f level lies inside it.", "The ground state's values with spin–orbit coupling are our DFT code's without it, plus the changes that VASP finds in r²SCAN, since our DFT code can't add it with our PAW files that hold 4f electrons in the core."], "values": {"electron_mass_mₑ": 0.69, "electron_masses_by_direction_mₑ": {"in the ab plane": 0.64, "along c": 0.8}, "electron_density_of_states_mass_mₑ": 1.1, "effective_density_of_conduction_states_at_300_K_per_cm3": 2.9e+19, "distance_to_the_next_conduction_band_eV": 0.0, "hole_mass_mₑ": 1.9, "hole_masses_by_direction_mₑ": {"in the ab plane": 1.3, "along c": "over 50"}, "hole_density_of_states_mass_mₑ": 7.5, "effective_density_of_valence_states_at_300_K_per_cm3": 5.1e+20, "distance_to_the_next_valence_band_eV": 0.32}, "structure": {"cell": {"a": 8.227, "c": 21.835}, "sites": [["K", "3a", 0, 0, 0], ["K", "9e", 0.5, 0, 0], ["Sm", "9d", 0.5, 0, 0.5], ["Bi", "3b", 0, 0, 0.5], ["S", "6c", 0, 0, 0.2361], ["S", "18h", 0.1655, 0.8345, 0.0967]], "relaxed_in": "r²SCAN+rVV10", "starting_structure": "a calculated one from the Alexandria database"}, "ground_state": {"method": "r²SCAN+rVV10", "program": "our DFT code", "energy_above_hull_meV_per_atom": 0, "magnetic_order_without_4f_moments": "none"}, "notes_on_the_results": {"notes": ["Two bands meet at the conduction bottom, to within 5 meV.", "Holes: 1.26 mₑ in the ab plane and 51 along c, with a harmonic mean of 1.87. Their density-of-states mass, with all bands and valleys, is 7.46 mₑ. At the edge's own wavevector, the next band lies 0.49 eV lower. Among the states within 0.1 eV of the edge, that vertical distance falls to about 0.32 eV."]}, "run_times": {"this_property": ["Our DFT code, r²SCAN+rVV10 single point with band energies, 5 runs (16 atoms, 3×3×3 k-mesh): from 10 s (bands at 19 k-points) to 33 s (bands at 320 k-points) on 16 vCPUs (Intel Xeon), summing to 1.9 min.", "Our DFT code, r²SCAN+rVV10 single point with band energies (16 atoms, 3×3×3 k-mesh, bands at 1 k-point): 15 s on 4 vCPUs (Intel Xeon).", "BoltzTraP2, band interpolation and Boltzmann transport (16 atoms, 6 bands, 371 irreducible k-points): 4 s on 4 vCPUs (AMD EPYC).", "Together these used 31 vCPU-minutes."]}}